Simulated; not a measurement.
{"material": "A free film of monoclinic (P2₁/c) HfO2 with (011) faces, 8 layers of cations thick, at -3% biaxial strain, bare", "series": ["A free film of monoclinic (P2₁/c) HfO2 with (011) faces, 8 layers of cations thick, bare. What changes is the strain.", "A free film of a compound in the phase monoclinic (P2₁/c) with (011) faces, 8 layers of cations thick, at -3% biaxial strain, bare. What changes is the compound.", "A free film of HfO2 with faces that come from the fluorite cube's {110}, 8 layers of cations thick, at -3% biaxial strain, bare. What changes is the phase and its face."], "method": "Plane-wave PAW DFT in VASP 6.6.1, with static nuclei and a 600 eV cutoff, on a neutral periodic film of Hf16O32 with 14 Å of vacuum and a dipole correction. It was cut from the crystal's r²SCAN+rVV10 structure (indexed on a cell of 5.087, 5.183 and 5.249 Å at 90.0°, 99.3° and 90.0°), with a face of 4.934 × 7.155 Å at 83.4°. Energies are on a 3×1 k-mesh that is shifted off Γ. Levels are on a 2×2 one with Γ, which can miss a band's edge, and so are HSE06's energies, as differences from r²SCAN+rVV10's. One-shot HSE06 is HSE06's energy and levels on r²SCAN+rVV10's orbitals, without self-consistency. There is no vibrational energy, substrate or electrode. The learned potential PET-MAD, with an electrostatic term of ours, relaxed 390 arrangements of a face on 2 cuts of the crystal, with the inside held, and then 20 whole films. It also relaxed 7 starts made from the forms that like films take at another thickness or strain, in a smaller cell or in a like compound. With steps from PET-MAD, r²SCAN+rVV10 relaxed 1 structure. No larger cell was searched, and no other phase unless this film or a like one fell into it. Every atom was free, with no symmetry. The other functionals' values are single points on that structure and on its crystal's. By our own marks, a film keeps its phase if at most a twentieth of its middle layers' bonds break, as few are new, and as vectors they lie within 0.42 Å of the crystal's on average. A bond that moves by over 1.2 Å counts as broken.", "known_errors": ["r²SCAN+rVV10's bare surface energies, as means over Wulff shapes, against 17 measured on oxides, nearly all by calorimetry on powders: 28% off on average (our mark is 25%), and 7 are too large in size; the changes between them are 79% off (mark 50%), and 37 of 49 go the right way. This missed our marks. The measurements disagree too: monoclinic ZrO2 has 3.45 J/m² by its heat of solution (Radha et al., 2009), and 1.93 by that of adsorbing water (Drazin and Castro, 2015).", "r²SCAN+rVV10's shifts of the outer atoms, against 18 from diffraction on TiO2, Al2O3, MgO and ZnO: 64% off on average (our mark is 40%), and 12 are too large in size; 16 of 18 have the right sign. This missed our marks.", "The crystals' ionisation energies in HSE06, one-shot or self-consistent, against 9 from photoemission on oxides and GaN: 7% off on average (our mark is 10%), and 3 are too large in size; the changes between them are 71% off (mark 50%), and 24 of 27 go the right way. This missed our marks.", "A search with twice the effort, from another seed, found a lower form, by over 0.02 J/m², in 0 of 40 bare films that keep their phase. The largest gain was 0.00 J/m², or 0% of their mean surface energy.", "The records give the forms so found, but a film with no such start may have missed as much.", "In PBEsol, Quantum ESPRESSO's energies for each area differ from VASP's by 1.1% on average, in 82 of our bare films.", "On average over the 348 of our bare HfO2 films that had both, one-shot HSE06 differs from self-consistent HSE06 by 0.3% in the energy for each area, +0.05 eV (+0.6%) in the ionisation energy and +0.13 eV (+2.5%) in the gap.", "Another code, our DFT code, with its own PAW files, puts the polar, antipolar and tetragonal crystals' r²SCAN+rVV10 energies over the monoclinic's within 2.1 meV per cation of VASP's, and within 3.5%."], "thickness_at_the_crystal's_density_nm": 1.5, "r²SCAN+rVV10_phase": "Of the 78 bonds that its middle has as cut, it has broken 0, and it has made 0 new. As vectors they lie 0.09 Å from the crystal's. The coordination there is 6.7. So it keeps its phase.", "energies": {"about": "The film's energy over that of its crystal under the same strain, for the area of its two faces, so it's their mean.", "surface_energy_J_per_m2": {"r²SCAN+rVV10": 1.985, "r²SCAN": 1.728, "PBEsol": 1.618, "LDA": 1.894, "one-shot HSE06": 1.594, "HSE06": 1.59, "spread_as_percent_of_the_main_value": 20}, "the_compound's_usual_phase": "monoclinic (P2₁/c)", "the_film's_energy_over_that_phase's_crystal_meV_per_cation": {"r²SCAN+rVV10": 612.9, "r²SCAN": 558.1, "PBEsol": 513.2, "LDA": 554.3, "one-shot HSE06": 519.4, "HSE06": 518.7}, "its_own_crystal's_part_of_that_meV_per_cation": {"r²SCAN+rVV10": 69.7, "r²SCAN": 85.3, "PBEsol": 70.5, "LDA": 36.2, "one-shot HSE06": 83.3, "HSE06": 83.6}}, "r²SCAN+rVV10_stress": {"about": "The film's stress beyond its crystal's, as the mean of its two faces. It's positive where a face would shrink, and x is along the cell's first axis.", "surface_stress_N_per_m": {"xx": 0.95, "yy": 6.6, "xy": 1.2}, "the_crystal's_own_GPa": {"xx": -10.32, "yy": -12.38, "xy": 1.64}}, "levels_eV": {"the_top's_vacuum_over_the_bottom's": {"r²SCAN+rVV10": 0.0, "r²SCAN": 0.0, "PBEsol": 0.0, "LDA": 0.0, "HSE06": 0.0}, "about_the_edges": "Against the vacuum beside each face. The film's own edges are its last filled and first empty levels, wherever in the film they lie. The crystal's edges are those of the bulk, placed by the mean potential at the middle layers' cations, so they leave out surface states and confinement.", "the_film's_own_edges": {"r²SCAN+rVV10": {"top": {"ionisation_energy": 7.32, "electron_affinity": 2.69}, "bottom": {"ionisation_energy": 7.32, "electron_affinity": 2.68}, "gap": 4.64}, "one-shot HSE06": {"top": {"ionisation_energy": 8.1, "electron_affinity": 2.22}, "bottom": {"ionisation_energy": 8.1, "electron_affinity": 2.22}, "gap": 5.87}, "HSE06": {"top": {"ionisation_energy": 8.07, "electron_affinity": 2.3}, "bottom": {"ionisation_energy": 8.07, "electron_affinity": 2.3}, "gap": 5.77}}, "the_crystal's_edges": {"r²SCAN+rVV10": {"top": {"ionisation_energy": 7.65, "electron_affinity": 2.84}, "bottom": {"ionisation_energy": 7.65, "electron_affinity": 2.84}, "gap": 4.81}, "one-shot HSE06": {"top": {"ionisation_energy": 8.38, "electron_affinity": 2.38}, "bottom": {"ionisation_energy": 8.38, "electron_affinity": 2.38}, "gap": 6.0}, "HSE06": {"top": {"ionisation_energy": 8.38, "electron_affinity": 2.45}, "bottom": {"ionisation_energy": 8.38, "electron_affinity": 2.45}, "gap": 5.92}}}, "r²SCAN+rVV10_structure": {"about": "Coordinations are Hoppe's effective ones, with their weighted bond lengths. An anion's charge is Bader's, with its hydrogens'. A face's anions are those down to 1.2 Å under its outer layer of cations.", "space_group_within_0.05_A": "P-1", "its_cut_leaves_two_like_faces": true, "the_crystal": {"coordination": 6.7, "bond_A": 2.107, "bader_charge_e": 2.64, "anions": ["4 O on 3 cations at 2.07 Å, -1.30 e", "4 O on 4 cations at 2.16 Å, -1.34 e"]}, "layers_of_cations_from_the_top": {"coordination": [5.1, 6.1, 6.7, 6.7, 6.7, 6.7, 6.1, 5.1], "bond_A": [2.051, 2.095, 2.112, 2.109, 2.109, 2.112, 2.095, 2.051], "bader_charge_e": [2.57, 2.61, 2.64, 2.64, 2.64, 2.64, 2.61, 2.57]}, "spacings_between_them_A": [1.479, 2.151, 1.614, 2.142, 1.614, 2.152, 1.479], "their_changes_from_the_crystal's_percent": [-7.4, 0.3, 1.1, -0.1, 1.1, 0.3, -7.4], "each_face's_anions_and_any_foreign_ones_inside": {"top": ["2 O on 2 cations at 1.98 Å, -1.24 e", "3 O on 3 cations at 2.10 Å, -1.31 e"], "bottom": ["2 O on 2 cations at 1.98 Å, -1.24 e", "3 O on 3 cations at 2.10 Å, -1.31 e"]}, "cell_A": [[4.934, 0.0, 0.0], [0.823, 7.108, 0.0], [0.0, 0.0, 28.5]], "fractional_positions": {"O": "0.8002 0.2244 0.7547; 0.2965 0.5616 0.7373; 0.8050 0.7353 0.7311; 0.2801 0.9616 0.7088; 0.5159 0.2526 0.6803; 0.9785 0.4392 0.6670; 0.8734 0.9613 0.6600; 0.5130 0.6232 0.6551; 0.3689 0.0438 0.6052; 0.0147 0.6958 0.6034; 0.9057 0.2128 0.5970; 0.3856 0.4083 0.5729; 0.5698 0.7270 0.5595; 0.0549 0.9280 0.5329; 0.9369 0.4432 0.5297; 0.5917 0.0904 0.5230; 0.4352 0.5374 0.4769; 0.0901 0.1847 0.4703; 0.9721 0.6999 0.4671; 0.4572 0.9008 0.4405; 0.6414 0.2195 0.4271; 0.1214 0.4151 0.4030; 0.0125 0.9320 0.3966; 0.6581 0.5839 0.3947; 0.5144 0.0048 0.3448; 0.1540 0.6666 0.3399; 0.0489 0.1887 0.3330; 0.5117 0.3753 0.3196; 0.7474 0.6664 0.2912; 0.2224 0.8926 0.2689; 0.7309 0.0663 0.2627; 0.2269 0.4035 0.2453", "Hf": "0.6659 0.0113 0.7216; 0.6640 0.4693 0.7216; 0.1379 0.7033 0.6809; 0.1641 0.1699 0.6584; 0.7286 0.4931 0.6013; 0.7538 0.9446 0.5871; 0.2100 0.1924 0.5415; 0.2189 0.6481 0.5337; 0.8081 0.9798 0.4663; 0.8169 0.4354 0.4585; 0.2733 0.6832 0.4129; 0.2985 0.1347 0.3987; 0.8633 0.4580 0.3415; 0.8894 0.9246 0.3190; 0.3635 0.1586 0.2784; 0.3615 0.6166 0.2784"}}, "run_times": ["a crystal's r²SCAN+rVV10 relaxation in VASP, with steps from PET-MAD (12 atoms): 473 s on 16 vCPUs (AMD EPYC).", "a crystal's r²SCAN+rVV10 relaxation in VASP, with steps from PET-MAD (12 atoms): 960 s on 8 vCPUs (AMD EPYC).", "a search of the faces with the learned potential PET-MAD, 3 runs (48 atoms): 122 to 170 s each on 16 vCPUs (AMD EPYC).", "a film's r²SCAN+rVV10 relaxation in VASP, with steps from PET-MAD (48 atoms): 880 s on 16 vCPUs (Intel Xeon).", "relaxations with the learned potential PET-MAD, 3 runs (48 atoms): 24 to 40 s each on 8 vCPUs (AMD EPYC).", "a film's single points in VASP, in r²SCAN+rVV10, r²SCAN, PBEsol and the LDA, with Bader's charges by critic2 (48 atoms): 888 s on 16 vCPUs (AMD EPYC).", "a film's one-shot HSE06 single point in VASP, after one in r²SCAN+rVV10 (48 atoms): 550 s on 16 vCPUs (AMD EPYC).", "a film's HSE06 single point in VASP, after one in r²SCAN+rVV10 (48 atoms): 4,359 s on 32 vCPUs (AMD EPYC).", "a crystal's single points in VASP, in r²SCAN+rVV10, r²SCAN, PBEsol and the LDA, with Bader's charges by critic2, 2 runs (12 atoms): 224 to 280 s each on 8 vCPUs (AMD EPYC).", "a crystal's one-shot HSE06 single point in VASP, after one in r²SCAN+rVV10, 3 runs (12 atoms): 135 to 226 s each on 8 vCPUs (AMD EPYC).", "a crystal's HSE06 single point in VASP, after one in r²SCAN+rVV10, 3 runs (12 atoms): 583 to 1,031 s each on 32 vCPUs (AMD EPYC).", "a crystal's single points in VASP, in r²SCAN+rVV10, r²SCAN, PBEsol and the LDA, with Bader's charges by critic2 (12 atoms): 176 s on 16 vCPUs (AMD EPYC)."]}